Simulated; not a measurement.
{"step": "Rh(cod)(Cp)* → Rh(cod)* + (Cp)*", "covered_by": "(Cp)*, 2 in the cell, or 1.1 a nm²", "abbreviations": {"cod": "1,5-cyclooctadiene, C8H12", "Cp": "cyclopentadienyl, C5H5"}, "face": "Rh(211)", "about": "Part of a network of reactions for the thermal atomic layer deposition of Rh on itself. The slab was cut from the crystal at rev-vdW-DF2's lattice (a = 3.811 Å), and is 8.4 Å thick, with its lowest 50% of atoms held. It has (111) terraces three atoms wide, between (100) steps. In rev-vdW-DF2's tests of this slab with Cl, CO and an adatom, a finer k-mesh than the energies' moved an energy of adsorption by up to 0.02 eV (1.3%), a wider cell (where the site was the same) by 0.006 eV (0.4%), and more held layers by 0.03 eV (1.7%), where the percentages are of those energies' mean size. The clean slab has no moment in rev-vdW-DF2, but r²SCAN+rVV10 has a magnetic state that is 2 meV an atom lower, which isn't used.", "method": "Plane-wave PAW DFT in our DFT code. rev-vdW-DF2 made the structures and vibrations, from starts that learned potentials proposed, and r²SCAN+rVV10, optB88-vdW and RPBE are single points on those structures. optB88-vdW is close kin to rev-vdW-DF2, so their agreement shows little. RPBE has no dispersion, so it binds large fragments too weakly, to the slab and to each other. A star marks what is adsorbed. Energies are electronic, with no zero-point energy unless they say so. PET-MAD ran with D3 dispersion. The slab is Rh120, with its lowest 60 atoms held, in a cell of 1.78 nm² by 27.5 Å, with a dipole correction. Its k-mesh is 2×2 shifted for structures and 2×2 shifted for energies, which are extrapolated from a Gaussian smearing of 0.2 eV. Each energy had a search for lower electronic states. rev-vdW-DF2's also tested for a magnet, and the other methods have spin only where it found one. In a bond or a structure the slab's atoms are marked (s) and the layer's (l), and z is from the slab's highest atom under the layer alone. Atoms count as bonded within 1.22 times the sum of their covalent radii plus 0.1 Å, and hollows of different stacking aren't told apart. Wavenumbers are with the slab held still, so by the reduced mass the stretch of a bond to one of its atoms is too low, by up to about half where that atom is much the lighter. The layer is held still too, so the stretch of a heavy atom's bond to one of its light atoms can be several times too low. The layer's copies are spectators, and whatever the equation names is added to them. Every structure has that same count, which stay whole on the slab but are arranged anew, and its energy is taken against the layer alone, as its own search arranged it, which needn't be the lowest way. What is added can squeeze the spectators into the rest of a small cell, which can cost more than on a wide face at this coverage. Only a metal atom that is added, bare or in a complex, may bond to spectators, and not if one of its ligands is their like. Any other bond to one counts as another species, and so as another step. Whether such a layer would form, or last at a process's temperature, isn't tested here. Each reactant and product is at its lowest found, in a cell of its own with the whole layer. But Rh(cod)(Cp)* was sought by landing the free molecule, so a lower form may lie behind a barrier. A path may pass through such a form, and the values still count from the given one.", "the_layer_alone_in_rev-vdW-DF2": {"copies_by_their_bonds": {"C to 1 Rh (×5)": 2}}, "search": "The learned potential PET-MAD began 32 scans, tried tops in 80 further arrangements of the spectators, and refined the lowest. DFT tried 3 of its lowest paths, and a lower one may exist. Moves between sites, of the spectators too, are taken to be faster than the step.", "known_errors": ["Against 15 barriers of small molecules on Ru, Rh, Ir and NiAl, derived from measurements (three are those of functionals that match molecular beams, one of them RPBE), the mean absolute error was 0.41 eV (46% of the mean size) in rev-vdW-DF2, 0.50 (55%) in r²SCAN+rVV10, 0.35 (39%) in optB88-vdW and 0.16 (18%) in RPBE. On average rev-vdW-DF2 put the 7 from the gas 0.56 eV (77%) too low, the 5 splittings on the surface 0.29 eV (31%) too low and the 3 recombinations 0.28 eV (22%) too high. In rev-vdW-DF2, 29 differences between them of over 0.2 eV (0.87 on average) were 58% off, and 86% had the right sign. So rev-vdW-DF2 missed our pass mark (0.2 eV and 25%, with differences under 50% off and 85% right in sign). RPBE met it. Trends between faces are barely tested. No measured case had a halogen, a precursor or a large ligand, or was on Mo or a silicide.", "In all 26 whole reactions that were checked against tabulated enthalpies (of metal halides, carbonyls and RuO₄), all four methods put the way from the gaseous precursor to the film too far uphill, by a mean 1.6 to 1.9 eV a molecule (47% to 57% of the mean size). Their spread doesn't show this error, and how it's shared among the steps is unknown.", "That check is of clean faces. Among spectators only two values were checked, water's binding among O on Ru and CO's barrier to burning among O on Rh (with 0.44 of a layer, against the measured 0.5), and the mean absolute error was 0.18 eV (20% of the mean size) in rev-vdW-DF2, 0.33 (37%) in r²SCAN+rVV10, 0.18 (21%) in optB88-vdW and 0.27 (30%) in RPBE. These are too few for a pass.", "A lower arrangement may exist. A fragment that is no step's reactant has seldom had such a start.", "Of 161 random states and tops on covered faces, a search twice as long from another seed found one lower by over 0.1 eV for 29 (18%), by 1.12 eV at most, and only a higher one for 25. It found one for 1 of the 2 that had none.", "In 14 random cases with no spin in the narrower cells, VASP's r²SCAN+rVV10 gave the saddles' heights over their two ends within 0.008 eV of this program's on average (1.0% of their mean size), and 0.04 eV at worst."], "outcome": "The top is a saddle that was converged on DFT's forces, with a negative curvature along its mode. DFT relaxations from its two sides gave the structures before and after it. Those could stop at 0.05 eV/Å, so either may be a shelf and no true minimum.", "top_above_the_reactants_eV": {"covered": {"rev-vdW-DF2": 0.29, "r²SCAN+rVV10": 0.36, "optB88-vdW": 0.23, "RPBE": 0.15, "range": "0.21 eV, 82% of their mean size (0.13 eV without RPBE)"}, "clean": {"rev-vdW-DF2": 0.24, "r²SCAN+rVV10": 0.31, "optB88-vdW": 0.18, "RPBE": 0.09}}, "top_above_the_free_molecule_eV": {"covered": {"rev-vdW-DF2": -2.38, "r²SCAN+rVV10": -3.0, "optB88-vdW": -2.31, "RPBE": 1.51, "range": "4.51 eV, 196% of their mean size (0.69 eV without RPBE)", "signs": "differ, but only by RPBE's"}, "clean": {"rev-vdW-DF2": -2.93, "r²SCAN+rVV10": -3.45, "optB88-vdW": -2.89, "RPBE": 0.27}}, "rise_of_the_top_from_the_clean_face_eV": {"rev-vdW-DF2": 0.55, "r²SCAN+rVV10": 0.46, "optB88-vdW": 0.58, "RPBE": 1.24, "range": "0.78 eV, 110% of their mean size (0.12 eV without RPBE)", "signs": "agree"}, "entrance": "PET-MAD pressed the molecule through the layer onto the slab and lifted it off in several ways, and DFT relaxed only the highest point of the lowest one or two, with the height of its centre held and springs that keep its bonds from stretching far, which can raise it. A point whose layer then moved by over 0.8 Å is passed over, so the easiest way in may be lower. It lay 4.5 Å from the slab, and at -0.16 eV against the free molecule in rev-vdW-DF2. So no clear barrier over the gas was seen, but the potential may hide one further in.", "rates": {"about": "By transition-state theory, at kT/h over the highest in free energy of the top and the two sides, with no tunnelling, diffusion or count of equivalent paths. Where two fragments meet, a constant is per site, and is to be multiplied by both coverages. The adsorbate's atoms vibrate harmonically on a rigid slab, with imaginary modes and those under 50 cm⁻¹ raised to that, which understates the entropy of what is loosely bound. They leave out the layer's own vibrations and the entropy of its arrangements. The products apart have no energy here, so no rise to them is counted.", "°C": [200, 300, 400], "forward": {"rev-vdW-DF2_zero_point_change_to_the_top_eV": -0.05, "rev-vdW-DF2_prefactor_over_the_top_at_300_°C_per_s": "1.3e+13", "log10_rate_constant_per_s": {"rev-vdW-DF2": [10.5, 11.0, 11.4], "r²SCAN+rVV10": [9.7, 10.4, 10.8], "optB88-vdW": [11.1, 11.5, 11.8], "RPBE": [12.0, 12.3, 12.4], "range": [2.3, 1.9, 1.6], "range_without_RPBE": [1.4, 1.1, 1.0]}}, "from_the_gas": {"about": "Of an ideal gas that is trapped at every collision, and then either leaves or takes this step, on 15 sites a nm². It assumes a free way to where the path begins, which may be a ready hole in the layer, so the real chance may be orders of magnitude lower.", "collisions_per_site_and_s_at_10_Pa": [4900.0, 4400.0, 4100.0], "log10_chance_per_collision_if_the_way_in_is_free": {"rev-vdW-DF2": [0.0, 0.0, 0.0], "r²SCAN+rVV10": [0.0, 0.0, 0.0], "optB88-vdW": [0.0, 0.0, 0.0], "RPBE": [-21.2, -18.5, -16.6], "range": [21.2, 18.5, 16.6], "range_without_RPBE": [0.0, 0.0, 0.0]}}}, "in_rev-vdW-DF2": {"apart": {"Rh(cod)(Cp)*": "Rh to 5 Rh; C to 1 Rh (×5)"}, "along_the_path": {"before": {"eV_against_the_top_on_the_structures_mesh": -0.23, "parting_Rh1–C28_Å": 2.17, "bonded": "Rh to 5 Rh; C to 1 Rh (×5)"}, "top": {"eV_against_the_top_on_the_structures_mesh": 0.0, "parting_Rh1–C28_Å": 2.52, "bonded": "Rh to 5 Rh; C to 1 Rh (×5)"}, "after": {"eV_against_the_top_on_the_structures_mesh": -0.05, "parting_Rh1–C28_Å": 2.99, "bonded": "Rh to 5 Rh; C to 1 Rh (×5)"}}, "at_the_top": {"bonds_to_the_slab_Å": {"Rh1–Rh(s)": [2.64, 2.65, 2.72, 2.78, 2.78], "C2–Rh(s)": [2.1], "C22–Rh(s)": [2.18], "C24–Rh(s)": [2.21], "C26–Rh(s)": [2.15], "C30–Rh(s)": [2.24]}, "own_bonds_Å": {"Rh1–C4": 2.18, "C2–C4": 1.48, "C4–C6": 1.54, "C6–C9": 1.54, "Rh1–C12": 2.21, "C9–C12": 1.52, "Rh1–C14": 2.22, "C12–C14": 1.4, "C14–C16": 1.51, "C2–C19": 1.52, "C16–C19": 1.54, "C22–C24": 1.49, "C24–C26": 1.49, "Rh1–C28": 2.52, "C26–C28": 1.46, "C22–C30": 1.45, "C28–C30": 1.45}, "bader_charge_e": -0.33, "bader_charges_e": {"Rh1": 0.23, "C2": -0.09, "C4": -0.1, "C6": 0.04, "C9": 0.04, "C12": -0.1, "C14": -0.09, "C16": 0.03, "C19": 0.04, "C22": -0.1, "C24": -0.11, "C26": -0.09, "C28": -0.09, "C30": -0.1}, "work_function_eV": {"the_layer_alone": 4.41, "with_it": 3.9}, "wavenumbers_cm-1": "109i 64 72 101 126 132 137 158 181 194 205 223 240 267 271 285 325 338 345 394 428 465 479 521 558 566 622 670 672 721 733 740 743 765 777 810 830 844 850 854 868 911 924 947 953 962 967 994 998 1025 1036 1044 1078 1108 1140 1162 1176 1187 1206 1212 1214 1248 1255 1276 1290 1292 1303 1314 1316 1325 1334 1385 1421 1434 1451 1464 2719 2776 2823 2869 2884 2900 2907 2916 2924 2950 2963 2969 2983 3006 3010 3058 3110", "to_the_nearest_spectators_Å": ["H25–H(l) 1.85", "H3–H(l) 2.04"], "structure_Å": "Rh1 0.00 0.00 0.90; C2 -2.48 0.88 2.12; H3 -3.55 0.63 2.25; C4 -1.60 -0.28 2.36; H5 -2.16 -1.22 2.12; C6 -0.97 -0.46 3.76; H7 -0.71 -1.51 3.89; H8 -1.75 -0.25 4.52; C9 0.28 0.41 4.01; H10 1.01 -0.15 4.60; H11 0.01 1.30 4.61; C12 0.92 0.88 2.71; H13 1.98 0.68 2.57; C14 0.36 1.92 1.95; H15 1.05 2.42 1.25; C16 -0.80 2.81 2.34; H17 -0.43 3.52 3.11; H18 -1.03 3.43 1.45; C19 -2.11 2.16 2.84; H20 -2.92 2.91 2.72; H21 -2.05 1.96 3.93; C22 0.52 -4.55 1.38; H23 0.30 -5.52 1.85; C24 1.94 -4.23 1.08; H25 2.65 -4.88 1.62; C26 2.09 -2.76 1.28; H27 2.98 -2.40 1.81; C28 0.81 -2.24 1.73; H29 0.82 -1.48 2.51; C30 -0.15 -3.33 1.79; H31 -0.99 -3.32 2.49; Rh(s) -0.19 1.47 -1.44; Rh(s) 0.35 -1.17 -1.45; Rh(s) 2.17 0.56 -0.73; Rh(s) -2.36 1.03 0.03; Rh(s) -1.83 -1.65 -0.04; Rh(s) -1.15 -4.25 0.01; Rh(s) 3.21 -4.68 -0.69; Rh(s) 2.71 -2.08 -0.66; H(l) 4.36 -5.07 2.28; H(l) -5.03 1.94 1.76"}}, "notes": ["In RPBE the reactant lies above the free molecule at this structure, so barriers and rates from that state mean little there."], "doubts": ["Some of these results are doubtful; see the notes after them."], "notes_on_the_results": {"doubts": ["Rh(cod)(Cp)* has a ring that lies on the surface, and holds its Rh by only one carbon, so it's well on the way to splitting.", "Rh(cod)(Cp)* on the clean face has a ring that lies on the slab, and holds its Rh by only one carbon, so it's well on the way to splitting."]}, "run_times": ["a search for a fragment's layers with the learned potential PET-MAD (220 atoms): 8,551 s on 16 vCPUs (AMD EPYC).", "anneals by molecular dynamics, and relaxations with a learned potential, and not DFT (140 atoms): 132 s on one shared H100.", "relaxations with a learned potential, and not DFT (140 atoms): 1 s on one shared H100.", "rev-vdW-DF2 relaxation of a slab in our DFT code, 4 runs (140 atoms): 263 to 925 s each on 16 vCPUs (AMD EPYC).", "rev-vdW-DF2 single point on a slab in our DFT code, with a search for lower electronic states, 3 runs (140 to 171 atoms): 98 to 671 s each on 16 vCPUs (AMD EPYC).", "a search for a fragment's poses with the learned potential PET-MAD (151 atoms): 1,930 s on 16 vCPUs (Intel Xeon).", "a search for a step's saddles with the learned potential PET-MAD, 2 runs (151 to 171 atoms): 3,161 to 4,728 s each on 16 vCPUs (AMD EPYC, Intel Xeon).", "a search for a fragment's poses among spectators with the learned potential PET-MAD (171 atoms): 2,478 s on 16 vCPUs (AMD EPYC).", "rev-vdW-DF2 search for a saddle and its ends in our DFT code, with the learned potential PET-MAD choosing the steps (171 atoms): 2,418 s on 16 vCPUs (AMD EPYC).", "r²SCAN+rVV10 single point on a slab in our DFT code, with a search for lower electronic states, 2 runs (140 to 171 atoms): 436 to 684 s each on 16 vCPUs (AMD EPYC, Intel Xeon).", "optB88-vdW single point on a slab in our DFT code, with a search for lower electronic states, 2 runs (140 to 171 atoms): 103 to 187 s each on 16 vCPUs (AMD EPYC, Intel Xeon).", "RPBE single point on a slab in our DFT code, with a search for lower electronic states, 2 runs (140 to 171 atoms): 96 to 131 s each on 16 vCPUs (AMD EPYC).", "rev-vdW-DF2 force constants of an adsorbate by finite differences in our DFT code, 6 runs (171 atoms): 2,031 to 4,797 s each on 16 vCPUs (AMD EPYC, Intel Xeon)."]}